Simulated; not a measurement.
{"film": "amorphous In₂O₃ (in cells of 150 atoms)", "defect": "an oxygen vacancy", "series": "Oxygen vacancies in amorphous In₂O₃ (in cells of 150 atoms), from site to site", "method": "Plane-wave PAW DFT in our DFT code, at the one k-point (¼, ¼, ¼) and at the film's own fixed lattice. r²SCAN found the structures, with the middle of a smooth cutoff at 330 eV in the searches and then at 540 eV. HSE06, DD-PBE0 and HISS are single points at those structures, at 510 eV. DD-PBE0 has 1/ε∞ = 0.238 of exact exchange, by the film's calculated ε∞, and HISS is a double range-separated hybrid. An even number of electrons was relaxed without spin, and then tested for a lower magnetic state in r²SCAN, but in the hybrids only at saddles with a narrow gap. \"HSE06, relaxed\" is no single point, but has each structure converged again in HSE06. At each charge DFT relaxed starting structures about the site, and for a full shell that stayed there a learned potential proposed more. The lowest form at the site was taken, which needn't be the lowest in the cell. Where hops were searched, it then settled, step by step, into any lower minimum that it reaches with its electrons kept, either over less than 0.2 eV or, if that minimum is no hop away, by a way no higher than its lowest hop. Values are for the settled form unless they say otherwise. A vacancy lies at that O site of the perfect film which is left over when all O are matched to those by the least movement, so it can move while trapped electrons stay on some of the same metals. An ionised one often settles at another site, and its main level then includes that move. Annealing, which wasn't done, would let an ionised one find lower sites and the glass close up further about it, and so raise its levels. Where no other start held two electrons, some moved metals or an O by 1 to 3 Å to make room for them, and how fast such a form arises is unknown. A formation energy has the Fermi level at the conduction edge, counts O from ½O₂ and H from ½H₂ at rest, and has Kumagai and Oba's correction for a charge's images. A level (q/q′) is the Fermi level at which those charges tie. Levels are counted from the same method's conduction edge in the perfect cell, with its atoms at rest, so a negative one is in the gap and a positive one in the band. That edge is at Γ, from a 2×2×2 mesh. Electrons that spread over more than a quarter of the atoms are the band's, and give no value. Atoms' shares and charges, lengths and harmonic wavenumbers are r²SCAN's. A free energy adds the ideal gas and three modes for each atom that comes or goes, and no other change in the film's vibrations or edges. To see whether the glass itself had relaxed, each full shell's form was undone, with any missing O put back in the best of up to 25 holes. A form one hop away wasn't, and may include such a gain. It's the end of one of the lowest few hops, and others may end lower. A metal counts as bonded to O and to H within 2.65 and 2.45 Å for In. A bond to O is broken or made if it passes that by 0.15 Å on both sides. Coordinates are in Å from the O, the vacant site, the H or the middle of two H.", "film's_making": "The film is modelled by 6 cubic and periodic cells of 150 atoms, with no surface and no hydrogen of their own. They're fully oxidised (In at +3), so no cation dopes them, and they have no carriers. A learned potential cooled each from a melt, at 30 K/ps from 1,900 to 700 K, at no pressure. 6 more of this film's cells were dropped for beginning to crystallise. r²SCAN relaxed the cells to zero pressure, though a cube keeps a shear stress, mostly of 1 to 2 GPa, and aged them: it put a vacancy (neutral, and +2) or a proton at each O, or a hydride beside each metal atom, relaxed, undid that and relaxed again, and kept forms that were over 0.04 eV lower with no O–O or metal–metal bond. A wider search can still find lower ones. A sputtered or ALD film isn't made so, and its structure may differ.", "known_errors": "A random sample of defects was repeated, across some tens of amorphous oxides of In or Sn with various other cations. At the same structures, 34 r²SCAN levels differed in VASP by 0.03 eV, and 70 formation energies by 0.05 (root mean squares; 2 and 4% of the gap). From each method's conduction edge, 136 levels lay on average 0.53 eV higher in r²SCAN than in the RPA with G₀W₀'s edge, and 0.38 higher in HSE06 (20 and 14% of G₀W₀'s gap). DD-PBE0's and HISS's differed from the RPA's by 2 and 4% of it (root mean squares), though their gaps are 19 and 23% wider. None of those was a one-electron level, or that of a hydroxyl's own search. The following tests are of the same methods in amorphous In–Ga–Zn oxides, and not in this film. At 34 sites r²SCAN's search was repeated with twice the effort and another seed. Of their 60 forms, 49 kept their energy within 0.05 eV. Seven came out lower, by up to 0.4 eV (about 30% of r²SCAN's gap), and four higher, by up to 0.75. Forms in five compositions were relaxed again in cells eight times as large, in r²SCAN at the lower cutoff and with no new search. Some bare vacancies then gave their electrons to the band, and fell by 0.4 to 1.5 eV (30% of r²SCAN's gap or more), so the small cell can hold forms that a film wouldn't. They were all three neutral ones whose filled level lay within 0.3 eV of the conduction edge, three of 13 from there to 0.7, and seven of nine at +1 within 0.6, but none of 13 deeper forms. With electrons kept at the defect, 39 levels moved by 0.05 eV (root mean square; 4% of that gap), and 81 formation energies by 0.06, but 20 others, in which more than five atoms move over 0.5 Å, by 0.18 (15%). Where the ionised vacancy barely stays at its site, how far it settles depends on the search. ", "lab_check": "Nothing that this method gives for defects in this film has been checked against measurements. Against six measured amorphous oxides with Sn or Mg, HSE06's gaps were on average 31% too narrow, and HISS's and DD-PBE0's 12 and 15% off (root mean squares). What follows is of the same method in oxides of In, Ga and Zn alone. We found no measured thermodynamic level or formation energy of this defect in an amorphous film, so those and their trends with composition are unchecked. In crystalline ZnO, each method makes the vacancy deep, with no stable +1 charge, as is observed. Its filled level's depth there was 32% (1.0 eV) less than its absorption peak's energy in HSE06, which misses our bar of 0.8 eV, and 9 to 11% less in DD-PBE0 and HISS. With no bar set, 53 neutral vacancies' filled levels in amorphous InGaZnO₄ were compared with the mean optical depths of states in two sorts of transistor, which were put down to vacancies only by comparison with DFT. On average HSE06's were 17 and 31% too shallow, DD-PBE0's 36 and 13% too deep, and HISS's within 15%. HSE06's gap of amorphous InGaZnO₄ is 21% under measured ones, and DD-PBE0's and HISS's are 8 to 9% over.", "cell": {"atoms": "In60 O90", "side_Å": 12.58, "film's_density_g/cm³": 7.01}, "site": "cell 4, site 119 (In3), an O that was chosen at random, apart from its cell's others", "that_O_in_the_perfect_film": {"its_metals_(and_how_many_O_each_has)": "In at 2.06 Å (5 O), In at 2.08 Å (5 O), In at 2.13 Å (6 O)", "Bader_charge_e": -1.26, "electron's_potential_energy_over_the_mean_at_O_eV": 0.18, "atoms_within_3.5_Å_xyz": "O 0.00 0.00 0.00; In -1.58 -0.52 1.21; In 1.19 -1.65 -0.40; In -1.16 0.59 -1.68; O -2.71 -0.64 -0.56; O 1.20 1.45 -2.15; O 2.82 -0.35 -1.01; O 0.15 2.81 1.20; O -0.53 -2.90 -0.84; O 2.50 1.10 1.53; O -0.31 -0.81 -3.02; O -0.44 -1.17 2.89; O 1.98 -2.08 1.43; In 1.64 -0.47 2.74; In 2.70 1.72 -0.60; O -1.73 2.62 -1.01"}, "cell's_gap_eV": {"r²SCAN": 1.0, "HSE06": 1.93, "DD-PBE0": 2.51, "HISS": 2.87, "HSE06, relaxed": 1.99}, "calculated_static_permittivity_in_the_correction": 16.6, "charges": [{"charge": "+2", "starting_structures": "29, of which 13 went to another place or bonding", "film's_change": {"furthest_move": "O by 1.43 Å", "move_over_0.5_Å": "13 O and 9 In", "bonds_broken": "10 In–O", "bonds_made": "11 In–O"}, "atoms_within_3.5_Å_xyz": "In -1.50 -0.02 1.06; O 0.23 -1.05 1.64; In 1.27 -1.73 -0.29; O -1.47 1.67 -0.32; O 2.60 -0.23 -1.01; In -1.96 0.61 -2.02; O -2.78 -0.71 -0.50; O -0.42 -2.85 -0.74; O 0.32 2.67 1.35; O -0.44 -0.63 -2.96; O 1.35 1.69 -2.37; O 2.62 1.09 1.53; In 2.66 1.85 -0.60; In 2.14 -0.70 2.61; O -2.20 -2.16 1.64", "formation_energy_eV": {"r²SCAN": 2.21, "HSE06": 2.25, "DD-PBE0": 2.77, "HISS": 3.32, "HSE06, relaxed": 2.26}, "of_which_the_images'_correction_in_r²SCAN_eV": 0.28, "a_lower_form_one_hop_away": {"hop": "the vacancy moves", "barrier_in_r²SCAN_eV": 1.18, "formation_energy_eV": {"r²SCAN": 0.96, "HSE06": 0.84, "DD-PBE0": 1.37, "HISS": 1.67, "HSE06, relaxed": 0.85}}}, {"charge": "+1", "starting_structures": "4, of which 2 gave electrons to the conduction band", "trapped_electrons": {"of_the_highest_filled_level": "In with 4 O has 22% (and gains 0.38 e), In with 5 O has 12% (and gains 0.19 e)", "closest_of_those_metals": "In–In at 3.16 Å, against 3.40 in the perfect film"}, "film's_change": {"furthest_move": "O by 0.67 Å", "move_over_0.5_Å": "1 O and 1 In", "bonds_broken": "1 In–O", "bonds_made": "2 In–O"}, "trapped_electrons'_Kohn–Sham_level_eV": {"r²SCAN": -0.22, "HSE06": -0.66, "DD-PBE0": -1.22, "HISS": -1.21, "HSE06, relaxed": -0.65}, "formation_energy_eV": {"r²SCAN": 3.05, "HSE06": 3.03, "DD-PBE0": 3.29, "HISS": 3.81, "HSE06, relaxed": 3.05}, "of_which_the_images'_correction_in_r²SCAN_eV": 0.1}, {"charge": "0", "starting_structures": "28, of which 1 gave electrons to the conduction band", "trapped_electrons": {"of_the_highest_filled_level": "In with 4 O has 19% (and gains 0.57 e), In with 4 O has 16% (and gains 0.44 e)", "closest_of_those_metals": "In–In at 2.79 Å, against 3.40 in the perfect film"}, "film's_change": {"furthest_move": "O by 0.94 Å", "move_over_0.5_Å": "1 O and 2 In", "bonds_broken": "1 In–O", "bonds_made": "2 In–O"}, "atoms_within_3.5_Å_xyz": "In -1.17 -0.46 1.02; In 1.02 -1.50 -0.36; In -1.74 0.51 -1.90; O 0.18 2.61 1.13; O 1.21 1.53 -2.10; O -2.77 -0.68 -0.50; O 2.76 -0.30 -0.96; O -0.40 -0.75 -2.94; O -0.14 -1.10 2.89; O -0.57 -2.94 -0.87; O 2.53 1.02 1.62; O -1.79 2.53 -1.06; O 2.13 -2.16 1.24; O -2.34 0.80 2.16; In 2.73 1.76 -0.55", "trapped_electrons'_Kohn–Sham_level_eV": {"r²SCAN": -0.23, "HSE06": -0.72, "DD-PBE0": -1.28, "HISS": -1.21, "HSE06, relaxed": -0.81}, "formation_energy_eV": {"r²SCAN": 3.13, "HSE06": 2.95, "DD-PBE0": 2.94, "HISS": 3.39, "HSE06, relaxed": 2.93}}], "level_(+2/0)_from_the_conduction_edge_eV": {"r²SCAN": 0.46, "HSE06": 0.35, "DD-PBE0": 0.09, "HISS": 0.03, "HSE06, relaxed": 0.33}, "that_level_with_the_lower_forms_one_hop_away_eV": {"r²SCAN": 1.08, "HSE06": 1.06, "DD-PBE0": 0.78, "HISS": 0.86, "HSE06, relaxed": 1.04}, "stable_charge_at_the_conduction_edge,_before_any_hop": {"r²SCAN": "+2", "HSE06": "+2", "DD-PBE0": "+2", "HISS": "+2", "HSE06, relaxed": "+2"}, "those_methods_agree_on_it": true, "levels_with_every_charge_at_the_chosen_site_eV": {"(+2/+1)": {"r²SCAN": 0.85, "HSE06": 0.78, "DD-PBE0": 0.52, "HISS": 0.49, "HSE06, relaxed": 0.78}, "(+1/0)": {"r²SCAN": 0.07, "HSE06": -0.08, "DD-PBE0": -0.35, "HISS": -0.42, "HSE06, relaxed": -0.12}}, "correlation_energy_U_there,_the_second_electron's_level_less_the_first's_eV": {"r²SCAN": -0.77, "HSE06": -0.86, "DD-PBE0": -0.87, "HISS": -0.91, "HSE06, relaxed": -0.9}, "notes": ["At charge +2, the film doesn't go back once the defect is undone, but in r²SCAN stays 0.38 eV over where it began.", "At charge +1, in r²SCAN, the highest filled level lies over the conduction edge or within 0.6 eV of it, so in a larger cell the band may take its electrons.", "At charge 0, in r²SCAN, the highest filled level lies over the conduction edge or within 0.3 eV of it, so in a larger cell the band may take its electrons."], "note_on_the_runs": "A run of rough relaxations has up to four, with the time of all and the steps of the longest.", "run_times": ["rough r²SCAN relaxations of a search, in our DFT code, 37 runs (149 to 150 atoms): 58 to 1,910 s each on 4 vCPUs (AMD EPYC, Intel Xeon).", "relaxations with a learned potential, and not DFT, 2 runs (149 atoms): 3 to 7 s each on one shared H100.", "r²SCAN relaxation and single point, in our DFT code, 5 runs (149 to 150 atoms): 124 to 460 s each on 8 vCPUs (AMD EPYC, Intel Xeon).", "single points in HSE06, DD-PBE0, HISS, with the search for lower states, in our DFT code, 3 runs (149 atoms): 622 to 4,241 s each on 16 vCPUs (AMD EPYC, Intel Xeon).", "HSE06 relaxation and single point, in our DFT code, 3 runs (149 atoms): 462 to 1,604 s each on 16 vCPUs (AMD EPYC, Intel Xeon).", "the molecule O₂ in each method, in our DFT code (2 atoms): 202 s on 8 vCPUs (AMD EPYC).", "r²SCAN force constants by finite differences, in our DFT code (150 atoms): 377 s on 8 vCPUs (Intel Xeon).", "single points in HSE06, DD-PBE0, HISS, with the search for lower states, in our DFT code (150 atoms): 33 s on one H100.", "HSE06 relaxation and single point, in our DFT code (150 atoms): 20 s on one H100.", "single points in r²SCAN, HSE06, DD-PBE0, HISS, with the search for lower states, in our DFT code (150 atoms): 2,304 s on 32 vCPUs (AMD EPYC).", "single points in HSE06, with the search for lower states, in our DFT code (150 atoms): 655 s on 32 vCPUs (AMD EPYC)."]}